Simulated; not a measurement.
{"formula": "Nb2V3Ga", "space_group": "R-3m", "property": "orbital make-up of the electronic states", "method": {"name": "r²SCAN, with Löwdin's projections of the states", "program": "our DFT code", "known_error": "In our tests on 61 crystals, our DFT code and VASP agreed within 0.05 eV on a centre and 1 point on a share nine times in ten, but another choice of orbitals often changes a share by 10 to 60% of itself, and typically moves a centre by 0.1 eV, or by 0.3 for an early metal's d and 0.7 for a metal's p."}, "notes": ["Our DFT code projects the states on free atoms' orbitals, made orthogonal by Löwdin's method, and our own script averages over energy, so counts and shares are approximate.", "A shell's centre is the mean energy of the middle 80% of its filled states, over all its element's atoms, and its marks are the means around their 10% and 90% points. Its count includes its share of the bonds, so a formally empty shell has one too.", "Energies are from the Fermi level, and states are counted down to −17 eV. A shell may have gaps between its marks, so its centre is a mean and needn't be a level. Weight in a distant band can pull a mark far out, and the centre too.", "Densities of states are of both spins, and are converged to about 5%, except beside narrow peaks and in dips. Those at the Fermi level are averaged over about 0.1 eV, so beside a steep edge they take in its tail.", "The rest of the states lies in shells that aren't named, such as most elements' outer s, or in no orbital, as between the atoms. Most metals' empty p shells aren't projected on, so their neighbours' counts and shares take in part of that weight."], "caution": "The crystal's structure or ground state is in some doubt; see the notes after the results.", "structure": {"cell": {"a": 4.901, "c": 13.025}, "sites": [["Nb", "6c", 0, 0, 0.3743], ["V", "9d", 0.5, 0, 0.5], ["Ga", "3a", 0, 0, 0]], "relaxed_in": "r²SCAN", "starting_structure": "a calculated one from the Alexandria database"}, "values": {"filled_shells": {"Nb 4d": {"electrons_per_atom": 4.3, "centre_eV": -1.61, "lower_mark_eV": -3.7, "upper_mark_eV": -0.3}, "V 3d": {"electrons_per_atom": 4.0, "centre_eV": -1.41, "lower_mark_eV": -3.1, "upper_mark_eV": -0.3}, "Ga 4s": {"electrons_per_atom": 1.1, "centre_eV": -7.27, "lower_mark_eV": -8.1, "upper_mark_eV": -3.8}, "Ga 4p": {"electrons_per_atom": 2.5, "centre_eV": -2.85, "lower_mark_eV": -4.5, "upper_mark_eV": -1.1}}, "states_at_the_fermi_level_per_eV_per_atom": 0.98, "mean_states_per_eV_per_atom_in_ranges_from_the_fermi_level": {"−1.5 to 0 eV": 1.38, "−0.3 to 0 eV": 1.28, "0 to 0.3 eV": 0.8, "0 to 1.5 eV": 0.65}, "shares_at_the_fermi_level_percent": {"V 3d": 62, "Nb 4d": 26, "Ga 4p": 2, "the rest": 9}, "states_at_the_fermi_level_per_eV_per_atom_of_its_element": {"Nb 4d": 0.77, "V 3d": 1.22, "Ga 4s": 0.013, "Ga 4p": 0.13}}, "ground_state": {"method": "r²SCAN", "program": "our DFT code", "energy_above_hull_meV_per_atom": 33, "magnetic_order": "none"}, "notes_on_the_results": {"notes": ["Within 1.5 eV of the Fermi level the density of states, per eV and atom and averaged over about 0.1 eV, is highest (1.77) at the lower end of that range. Within 1.5 eV of the Fermi level it is lowest (0.32) at +0.85 eV.", "The remaining notes are on the crystal's structure and ground state.", "Another structure of this formula, one built by analogy with a form of Nb₂V₃Fe, in space group P6_3/mmc, lies 8 meV per atom below the crystal."]}, "run_times": {"this_property": ["Our DFT code, r²SCAN single point with density of states (6 atoms, 9×9×9 k-mesh, 16×16×16 k-mesh for the density of states): 13 s on 16 vCPUs (Intel Xeon)."]}}